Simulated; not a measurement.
{"formula": "Sc4Pd3Ag", "space_group": "P4/mmm", "property": "electric field gradients and quadrupole couplings", "method": {"name": "r²SCAN", "program": "dft", "known_error": "In our tests on 74 crystals, 83 quadrupole couplings of various elements lay typically 10% from the measured ones, and within 25% four times in five, though small ones can be far off."}, "caution": "Some of these results are doubtful; see the notes after them.", "values": {"sites": null}, "structure": {"cell": {"a": 4.707, "c": 6.626}, "sites": [["Sc", "4i", 0, 0.5, 0.2452], ["Pd", "1a", 0, 0, 0], ["Pd", "1b", 0, 0, 0.5], ["Pd", "1c", 0.5, 0.5, 0], ["Ag", "1d", 0.5, 0.5, 0.5]], "relaxed_in": "r²SCAN", "starting_structure": "a calculated one from the Alexandria database"}, "ground_state": {"method": "r²SCAN", "program": "dft", "energy_above_hull_meV_per_atom": 8, "magnetic_order": "none"}, "notes_on_the_results": {"notes": ["The gradients are for atoms at rest. Vzz is the tensor's principal value of largest size, in 10²¹ V/m², and η its asymmetry. C_Q is the size of eQVzz/h, for ⁴⁵Sc, which has spin 7/2 and Q = −220 mb (Stone, IAEA, INDC(NDS)-0833, 2021). A site's number counts its element's sites in the structure's order. None is given as a value, since a gradient at Sc didn't settle.", "The gradient at Sc didn't settle, since its Vzz of about −0.24 changes by 0.09 on a coarser mesh of k-points.", "Vzz at other sites: Pd1 −0.17, Pd2 +0.52, Pd3 −1.13, Ag −0.44. Vzz at Pd and Ag is unsure, since it changes much with the k-points.", "At another element's site that isn't called unsure, a coarser mesh of k-points may change the gradient by up to a quarter, or by 0.04 × 10²¹ V/m² where it is small.", "The remaining notes are on the crystal's structure and ground state.", "Another structure of this formula, one built by analogy with a form of Pd₃AgCd₄, in space group P4/mmm too but with its atoms arranged differently, lies 8 meV per atom below the crystal."]}, "run_times": {"this_property": ["r²SCAN single point with electric field gradients (8 atoms, 2,704 k-points): 15 s on 16 vCPUs (AMD EPYC).", "r²SCAN single point with electric field gradients (8 atoms, 1,280 k-points): 29 s on 4 vCPUs (AMD EPYC).", "Together these used 5.9 vCPU-minutes."]}}